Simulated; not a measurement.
{"formula": "K2CaCdAs2", "space_group": "P-4m2", "property": "refractive index and optical absorption", "method": {"name": "r²SCAN+rVV10 by independent particles, moved to HSE06's gap, without excitons, local fields, phonons or spin–orbit coupling", "program": "dft", "known_error": "In our tests on 54 crystals with direct gaps over 1.2 eV, it missed the refractive index measured below the gap by 3% on average, while Abbe numbers were about a quarter too high, and absorption near the edge was often only half the measured."}, "notes": ["The onsets share the error of HSE06's gap. In our tests on 150 semiconductors to which it gave 1 to 4 eV, HSE06 missed the measured gap by 0.3 eV on average, and was up to about 1 eV too narrow in ionic ones."], "caution": "Some of these results are doubtful; see the notes after them.", "values": {"refractive_index_at_long_wavelengths": 2.68, "electronic_permittivity": 7.2, "refractive_index_at_589_nm": 3.12, "refractive_index_at_589_nm_by_polarisation": {"across c": 3.15, "along c": 3.06}, "birefringence_at_long_wavelengths": 0.094, "birefringence_at_589_nm": 0.095, "abbe_number": null, "onset_of_direct_absorption_at_1_per_μm_eV": 1.44, "onset_above_band_gap_eV": 0.07, "onset_of_direct_absorption_at_10_per_μm_eV": 2.43, "direct_absorption_at_589_nm_per_μm": 6.6, "efficiency_of_an_ideal_solar_cell_0.5_μm_thick_by_direct_absorption_percent": 30.2}, "structure": {"cell": {"a": 4.722, "c": 7.823}, "sites": [["K", "2g", 0, 0.5, 0.3606], ["Ca", "1a", 0, 0, 0], ["Cd", "1b", 0.5, 0.5, 0], ["As", "2g", 0, 0.5, 0.7934]], "relaxed_in": "r²SCAN+rVV10", "starting_structure": "a calculated one from the Open Quantum Materials Database"}, "ground_state": {"method": "r²SCAN+rVV10", "program": "dft", "energy_above_hull_meV_per_atom": 0, "magnetic_order": "none"}, "notes_on_the_results": {"notes": ["Every transition is moved up by 0.28 eV, which makes the least direct gap 1.40 eV, as in HSE06. The band gap in HSE06 is 1.38 eV, and without phonons nothing is absorbed between the two.", "The transition across r²SCAN+rVV10's least direct gap, at Γ, is allowed: its Kane energy 2|p|²/m is 4.42 eV, as a mean over polarisations (6.6 across c and 0.00 along c). That is summed over the 2 transitions within about 0.03 eV of the lowest.", "Some polarisation reaches 1 per μm at 1.42 eV, and at 1.69 eV all of them do, a spread of 0.27 eV. By axis, it is first reached at 1.42 eV across c and 1.69 eV along c.", "Up to 8 eV, the mean ε₂, smoothed by 0.1 eV, has a peak of 12 at 4.4 eV.", "Light of 589 nm lies above the direct gap, so the index there is the real part of a complex one, which we haven't tested and which can change fast with the wavelength. The mean index rises by 0.3566 from 656 to 486 nm, for an Abbe number of 6.0, which doesn't count, since the crystal absorbs at or near those wavelengths.", "Sunlight (AM1.5G) offers 33.8 mA/cm² above the band gap of 1.38 eV, of which a film 500 nm thick on a mirror, with no reflection at its front, absorbs 30.4. With only the radiative loss of a perfect absorber with that gap, a film's efficiency would be 30.2%.", "Spin–orbit coupling, which is left out, narrows the band gap by 0.07 eV, and may move the onsets by as much.", "The remaining notes are on the crystal's structure and ground state.", "At its size, the gap in r²SCAN+rVV10 is typically 20 to 40% too narrow, by our tests, and can be under half the real one."]}, "run_times": {"this_property": ["HSE06 single point with band energies (6 atoms, 108 k-points, bands at 3 k-points): 18 s on 16 vCPUs (Intel Xeon).", "r²SCAN+rVV10 single point with independent-particle optics (6 atoms, 100 k-points, 50-point k-mesh for the optics, 76 bands, k·p interpolation between the k-points): 44 s on 4 vCPUs (Intel Xeon).", "r²SCAN+rVV10 single point with independent-particle optics (6 atoms, 100 k-points, 1 k-point for the optics, 16 empty bands): 24 s on 4 vCPUs (Intel Xeon).", "Together these used 9.3 vCPU-minutes."]}}